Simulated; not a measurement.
{"formula": "Bi2Se2S", "space_group": "Pnma", "property": "one free layer's structure and bands, and the energy to peel it off the crystal", "method": {"name": "r²SCAN+rVV10, with HSE06 for the gap that is marked so", "program": "dft", "known_error": "In our tests its exfoliation energies lay within the wide scatter of measurements for three crystals and 35% under the one measurement for a fourth, the gaps of 11 monolayers were on average a fifth narrower than tunnelling spectra give on a substrate (which itself narrows them), and the ionisation energies of three dichalcogenides were within 0.15 eV of the usual values on a substrate, so that with the narrow gaps their affinities came out 0.4 to 0.6 eV too large, while wide-gap BN's ionisation energy was 1.5 eV too small. Those tests were all without HSE06."}, "notes": ["Energies are for each Å² that the layer has in the crystal.", "X lies along the layer's a, and Y along its b.", "The layer's other figures leave out spin–orbit coupling.", "The layer was relaxed with about 14 Å of vacuum between its images, keeping its symmetry, and wasn't tested for distortions or unstable vibrations.", "The space group and the ground state are the bulk crystal's, as are the sizes of the errors in the later notes, though their warnings about the method hold for the layer too.", "The remaining notes are on the crystal's structure and ground state.", "Without spin–orbit coupling, the gap in r²SCAN+rVV10 of a compound of Pb, Bi or Po can be far wider than the real one, as it is in PbTe and Bi₂Te₃.", "With spin–orbit coupling a gap in r²SCAN+rVV10 is usually too narrow, so it needn't be nearer the real one than the gap without."], "caution": "Some of these results are doubtful; see the notes after them.", "values": {"exfoliation_energy_meV_per_Å2": null, "exfoliation_energy_without_relaxing_the_layer_meV_per_Å2": 41.1, "layer_band_gap_eV": null, "layer_spacing_in_the_crystal_Å": 5.83, "shortest_contact_between_layers_Å": 3.42}, "structure": {"free_layer": {"layer_group_in_its_standard_setting": "p2_1/m11", "cell": {"a": 4.085, "b": 9.821, "gamma": 90.0}, "columns": ["element", "x", "y", "height_Å"], "atoms": [["Bi", 0.25, 0.0141, -1.999], ["Bi", 0.75, 0.3622, -0.89], ["Bi", 0.25, 0.6378, 0.89], ["Bi", 0.75, 0.9859, 1.999], ["Se", 0.75, 0.1572, -3.245], ["Se", 0.75, 0.8333, -0.257], ["Se", 0.25, 0.1667, 0.257], ["Se", 0.25, 0.8428, 3.245], ["S", 0.25, 0.5339, -1.609], ["S", 0.75, 0.4661, 1.609]], "relaxed_in": "r²SCAN+rVV10"}, "bulk_crystal": {"cell": {"a": 11.651, "b": 4.084, "c": 11.366}, "sites": [["Bi", "4c", 0.0131, 0.25, 0.1656], ["Bi", "4c", 0.3387, 0.25, 0.9627], ["Se", "4c", 0.0526, 0.25, 0.6337], ["Se", "4c", 0.2217, 0.25, 0.2994], ["S", "4c", 0.3815, 0.25, 0.5546]], "relaxed_in": "r²SCAN+rVV10", "starting_structure": "a calculated one from the Materials Project"}}, "ground_state": {"method": "r²SCAN+rVV10", "program": "dft", "energy_above_hull_meV_per_atom": 9, "magnetic_order": "none"}, "notes_on_the_results": {"notes": ["The state of the free layer is in doubt, since its cell was still changing at our limit on its steps. So the relaxed layer's figures are unreliable, and none is given as a value. Its structure is given as its runs left it.", "The layer changes its shape when it's freed, with atoms moving by up to 0.9 Å.", "The layer's gap comes out indirect, with its valence top at a point 0.3 of the way from Γ to X and its conduction bottom at Y, but by under 0.1 eV, too little for the method to settle.", "In HSE06, by the DFT code, at the same positions and without spin–orbit coupling, the layer's gap is 1.84 eV, direct or nearly so. The crystal's gap in HSE06 is 1.54 eV.", "In the DFT code's r²SCAN+rVV10, the layer's gap is 0.94 eV with spin–orbit coupling and 1.55 eV without.", "The shortest contact between the crystal's layers is Bi–Se, which may be partly a chemical bond, unlike those in the van der Waals crystals of our tests.", "The remaining notes are on the crystal's structure and ground state.", "The crystal lies 9 meV per atom above another structure of this formula, one built by analogy with a form of Bi₂Te₂S, in space group R-3m.", "The ground state's band edges weren't searched for again with spin–orbit coupling, so its gap with that may be too wide."]}, "run_times": {"this_property": ["r²SCAN+rVV10 single point, 4 runs: from 11 s (10 atoms, 8 k-points, cell with vacuum) to 27 s (20 atoms, 36 k-points) on 4 vCPUs (AMD EPYC), summing to 71 s.", "r²SCAN+rVV10 single point, 2 runs (20 atoms, 36 k-points): 15 to 18 s each on 16 vCPUs (AMD EPYC).", "r²SCAN+rVV10 relaxation in a fixed cell, 11 runs (10 atoms, 12 k-points, cell with vacuum): from 13 s (6 steps) to 19 s (9 steps) on 16 vCPUs (AMD EPYC), summing to 2.8 min.", "r²SCAN+rVV10 single point with band energies, 6 runs (10 atoms, cell with vacuum): from 11 s (12 k-points, bands at 25 k-points) to 17 s (18 k-points, bands at 54 k-points) on 16 vCPUs (AMD EPYC), summing to 85 s.", "HSE06 single point with band energies (10 atoms, 18 k-points, bands at 5 k-points): 34 s on 32 vCPUs (AMD EPYC).", "HSE06 single point with band energies (20 atoms, 32 k-points, bands at 4 k-points): 46 s on 32 vCPUs (AMD EPYC).", "r²SCAN+rVV10+SOC single point with band energies, 2 runs (10 atoms, 8 k-points, cell with vacuum): 19 s (bands at 14 k-points) and 20 s (with a search for the band edges over many further k-points) on 16 vCPUs (AMD EPYC).", "Together these used 2.2 vCPU-hours."]}}